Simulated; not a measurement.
{"formula": "Ca4SnBi2", "space_group": "C2/m", "property": "orbital make-up of the electronic states", "method": {"name": "r²SCAN+rVV10, with Löwdin's projections of the states", "program": "our DFT code", "known_error": "In our tests on 61 crystals, our DFT code and VASP agreed within 0.05 eV on a centre and 1 point on a share nine times in ten, but another choice of orbitals often changes a share by 10 to 60% of itself, and typically moves a centre by 0.1 eV, or by 0.3 for an early metal's d and 0.7 for a metal's p."}, "notes": ["Our DFT code projects the states on free atoms' orbitals, made orthogonal by Löwdin's method, and our own script averages over energy, so counts and shares are approximate.", "A shell's centre is the mean energy of the middle 80% of its filled states, over all its element's atoms, and its marks are the means around their 10% and 90% points. Its count includes its share of the bonds, so a formally empty shell has one too.", "Energies are from the Fermi level, and states are counted down to −17 eV. A shell may have gaps between its marks, so its centre is a mean and needn't be a level. Weight in a distant band can pull a mark far out, and the centre too.", "Densities of states are of both spins, and are converged to about 5%, except beside narrow peaks and in dips. Those at the Fermi level are averaged over about 0.1 eV, so beside a steep edge they take in its tail.", "The rest of the states lies in shells that aren't named, such as most elements' outer s, or in no orbital, as between the atoms. Most metals' empty p shells aren't projected on, so their neighbours' counts and shares take in part of that weight.", "The empty d shell of Ca is projected on for the shares, and not for the counts.", "The d shell of Ca is wide enough to take in part of the neighbours' states, so its weight at the Fermi level can be too high.", "These states are calculated without spin–orbit coupling, which would split Bi 6p and Sn 5p.", "The remaining notes are on the crystal's structure and ground state.", "The ground state's two gaps alone don't show whether spin–orbit coupling has inverted the bands."], "caution": "The crystal's structure or ground state is in some doubt; see the notes after the results.", "structure": {"cell": {"a": 12.202, "b": 4.898, "c": 9.015, "beta": 121.57}, "sites": [["Ca", "4i", 0.0823, 0, 0.3862], ["Ca", "4i", 0.3266, 0, 0.9413], ["Sn", "2a", 0, 0, 0], ["Bi", "4i", 0.3308, 0, 0.3206]], "relaxed_in": "r²SCAN+rVV10", "starting_structure": "a calculated one from the Alexandria database"}, "values": {"filled_shells": {"Sn 5s": {"electrons_per_atom": 1.7, "centre_eV": -7.2, "lower_mark_eV": -7.4, "upper_mark_eV": -4.6}, "Sn 5p": {"electrons_per_atom": 4.0, "centre_eV": -1.64, "lower_mark_eV": -3.4, "upper_mark_eV": -0.8}, "Bi 6s": {"electrons_per_atom": 1.8, "centre_eV": -10.91, "lower_mark_eV": -11.3, "upper_mark_eV": -9.2}, "Bi 6p": {"electrons_per_atom": 4.6, "centre_eV": -2.36, "lower_mark_eV": -3.6, "upper_mark_eV": -1.1}}, "states_at_the_fermi_level_per_eV_per_atom": 0.002, "mean_states_per_eV_per_atom_in_ranges_from_the_fermi_level": {"−1.5 to 0 eV": 0.42, "−0.3 to 0 eV": 0.068, "0 to 0.3 eV": 0.048, "0 to 1.5 eV": 0.54}, "shares_at_the_fermi_level_percent": {"Bi 6p": 42, "Ca 3d": 32, "Sn 5p": 15, "Bi 6s": 4, "Sn 5s": 2, "the rest": 5}, "states_at_the_fermi_level_per_eV_per_atom_of_its_element": {"Ca 3d": 0.001, "Sn 5s": 0.0, "Sn 5p": 0.002, "Bi 6s": 0.0, "Bi 6p": 0.002}}, "ground_state": {"method": "r²SCAN+rVV10", "program": "our DFT code", "energy_above_hull_meV_per_atom": 117, "magnetic_order": "none"}, "notes_on_the_results": {"notes": ["Within 1.5 eV of the Fermi level the density of states, per eV and atom and averaged over about 0.1 eV, is highest (0.89) at +1.20 eV. Within 1.5 eV of the Fermi level it is lowest (0.002) at the Fermi level.", "The remaining notes are on the crystal's structure and ground state.", "The ground state's bands, in r²SCAN+rVV10, touch or overlap only slightly, and that functional can close a real gap."]}, "run_times": {"this_property": ["Our DFT code, r²SCAN+rVV10 single point with density of states, 2 runs (7 atoms, 8×8×8 k-mesh, 15×15×15 k-mesh for the density of states): 71 s to 2.1 min each on 16 vCPUs (Intel Xeon).", "Of these, the runs added for the analysis of the shells (methods run: r²SCAN+rVV10) used 34 vCPU-minutes.", "Of these, the runs added for the analysis of the Fermi level (methods run: r²SCAN+rVV10) used 19 vCPU-minutes.", "A calculation may also rest on runs that weren't added for it."]}}